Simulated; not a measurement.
{"formula": "AgRuO4F", "space_group": "C2/m", "property": "band gap under pressure", "method": {"name": "r²SCAN, from cells of slightly less and more volume with the shape and atoms relaxed, at 0 K", "program": "dft", "known_error": "In our tests of r²SCAN on nine mostly stiff crystals without moments, the gap's dE/d ln V was on average 1.0 eV from the measured one and its dE/dP 7 meV per GPa, though a soft crystal's error per GPa can be many times that."}, "notes": ["The remaining notes are on the crystal's structure and ground state.", "r²SCAN puts Cu's and Ag's filled d levels too high, so such a compound's gap is typically 0.8 to 1.5 eV too narrow, and can close."], "caution": "Some of these results are doubtful; see the notes after them.", "structure": {"cell": {"a": 9.02, "b": 7.523, "c": 7.861, "beta": 117.78}, "sites": [["Ag", "4i", 0.2004, 0, 0.1666], ["Ru", "4i", 0.3632, 0, 0.7157], ["O", "4i", 0.3469, 0, 0.4899], ["O", "4i", 0.4252, 0, 0.1251], ["O", "8j", 0.2274, 0.3124, 0.2575], ["F", "4i", 0.0473, 0, 0.8528]], "relaxed_in": "r²SCAN", "starting_structure": "a calculated one from the Alexandria database"}, "values": {"gap_slope_with_pressure_meV_per_GPa": -20.2, "gap_slope_with_log_volume_eV": 0.42, "least_direct_gap_slope_with_log_volume_eV": 0.29, "hydrostatic_bulk_modulus_GPa": 21.0}, "ground_state": {"method": "r²SCAN", "program": "dft", "energy_above_hull_meV_per_atom": 90, "band_gap_eV": 0.14, "magnetic_order": "none"}, "notes_on_the_results": {"notes": ["With 1% less and more volume (steps of 0.01 in ln V), and the shape and atoms relaxed, the pressure changes by +0.22 and −0.20 GPa, which is a bulk modulus of 21.0 GPa. Each 1% of volume changes a by 0.27%, b by 0.46% and c by 0.31%, and the angles too.", "The r²SCAN gap changes by −4 meV when squeezed and by +4 meV when stretched, so dE/d ln V is 0.42 eV and dE/dP is −20.2 meV per GPa.", "The least direct gap changes by −3 meV when squeezed and by +3 meV when stretched, so its dE/d ln V is 0.29 eV and its dE/dP is −13.6 meV per GPa.", "Its elastic constants didn't settle whether the structure is mechanically stable, and these results are for it with its symmetry kept.", "A slope of under 1 eV in the volume is within the method's error, so even its sign is unsure."]}, "run_times": {"this_property": ["r²SCAN relaxation in a fixed cell, 7 runs (14 atoms, 175 k-points): from 6 s (2 steps) to 59 s (6 steps) on 16 vCPUs, summing to 2.9 min.", "r²SCAN single point with band energies, 3 runs (14 atoms, 100 k-points, bands at 172 k-points): 6 to 30 s each on 16 vCPUs, summing to 45 s.", "Together these used 58 vCPU-minutes."]}}